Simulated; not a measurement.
{"formula": "AgZn2AlSe4", "space_group": "I-42m", "property": "point defect", "of": {"defect": "Ag vacancy"}, "method": {"name": "r²SCAN supercell at one k-point, searched from several starting structures in PBEsol, corrected for its size, and set against HSE06's band edges", "program": "VASP 6.6.1, with our DFT code for the band edges and the permittivity, and pydefect 0.10.1 for the correction", "known_error": "This sort of defect wasn't checked systematically, but donors' levels deeper than 0.1 eV were 0.4 eV from measured ones on average, and anion vacancies' 0.6 eV, and localised holes were up to 0.8 eV too deep; formation energies were 0.5 eV off for Schottky and Frenkel pairs, nearly all in halides, and a like calculation of neutral oxygen vacancies was 0.8 eV off."}, "notes": ["Charges from +1 to −1 were calculated, in a supercell of 48 atoms whose images lie 10.8 Å apart. There, at one mean-value k-point, away from Γ, VASP relaxed eight defect structures with PBEsol, and then, with r²SCAN, the best at each charge that the defect held. A relaxation stops, often at its first step in the second functional, once it is predicted to gain under 4 meV more in the first or 8 meV in the second, and that gain is counted. One that runs out of steps may have up to 50 meV left. The size correction (after Kumagai and Oba) uses a static permittivity of 9.0 to 9.3 by axis.", "Only the nearest neighbours are listed, so longer bonds may be left out.", "The remaining notes are on the crystal's structure and ground state.", "r²SCAN puts Cu's and Ag's filled d levels too high, so such a compound's gap is typically 0.6 to 1.1 eV too narrow, and can close."], "values": {"host_band_gap_eV": 2.21, "stable_charges": [0, -1], "further_charges_may_be_stable": true, "transition_levels": [{"charges": "0/-1", "above_valence_band_eV": 0.28, "below_conduction_band_eV": 1.93, "kind": "hole localised at the defect"}], "formation_energy_with_fermi_level_at_valence_band_top_eV": {"+1": 1.0, "0": 0.93, "-1": 1.21}, "formation_energy_with_fermi_level_in_mid_gap_eV": 0.11, "growth_for_these_energies": {"favours_the_defect": "most", "chemical_potentials_from_elements_at_0_K_eV": {"Ag": -0.34}, "in_equilibrium_with": ["the phases into which the crystal would decompose, in its place", "elemental Se", "solid ZnSe from the Materials Project", "solid AgAlSe₂ from the Materials Project", "solid ZnAl₂Se₄ from the Materials Project"]}, "opposite_growth": {"chemical_potentials_from_elements_at_0_K_eV": {"Ag": 0.0}, "in_equilibrium_with": ["the phases into which the crystal would decompose, in its place", "elemental Ag"], "adds_to_formation_energy_eV": 0.34}, "unpaired_electrons": {"0": 1, "-1": 0}, "capture_of_a_carrier": {"charge_before": 0, "captures": "electron", "zero_phonon_line_eV": 1.93, "relaxation_energy_eV": 0.41, "mean_phonon_energy_meV": 23, "huang_rhys_factor": 17.8, "classical_barrier_to_nonradiative_capture_eV": 1.44, "emission_peak_if_radiative_eV": 1.53, "emission_width_at_300_K_eV": 0.35}}, "structure": {"cell": {"a": 5.813, "c": 11.202}, "sites": [["Ag", "2a", 0, 0, 0], ["Zn", "4d", 0, 0.5, 0.25], ["Al", "2b", 0, 0, 0.5], ["Se", "8i", 0.2328, 0.2328, 0.3714]], "relaxed_in": "r²SCAN", "starting_structure": "a calculated one, made by putting other elements into a structure from the Materials Project or the Crystallography Open Database and relaxing it with the learned potential PET-OMat"}, "ground_state": {"method": "r²SCAN", "program": "our DFT code", "energy_above_hull_meV_per_atom": 10, "magnetic_order": "none"}, "notes_on_the_results": {"notes": ["Aligned by the mean electrostatic potential, HSE06's valence-band top lies 0.39 eV below r²SCAN's, and its conduction-band bottom 0.17 eV above r²SCAN's, whose gap is 1.65 eV with the supercell's settings. Unless it is said below, a deep level stays put while those edges move, so its depth changes by that edge's shift.", "At the level (0/−1) the hole is localised on a pair of Se that were 3.95 Å apart. Its energy is taken from the orbital that it empties, in the distorted cell with that orbital filled, since r²SCAN would spread it out, and moves with the valence-band top from r²SCAN to HSE06. It isn't known whether the defect can turn positive, since no starting structure put a second hole into the first one's distortion.", "At a charge of −1, its 4 nearest Se (at first 2.63 Å away) move about 0.2 Å inwards. At a charge of 0 the defect has the localised hole. It is shared by two Se, which close from 3.95 to 3.62 Å and hold 43% and 18% of its orbital.", "At a charge of +1 it or the atoms near it can rearrange, but the best such structure that was found misses being stable by 0.07 eV where it comes nearest: one Se atom nearby moves 1.0 Å, and then has 1 Se at 2.42 Å, 1 Al at 2.48 Å and 1 Zn at 2.56 Å, while one other Se atom moves 0.9 Å towards the site.", "These energies put the crystal 10 meV per atom above its competing phases of other formulas, which is within the functional's error, so it is taken as level with them, which narrows the chemical potentials' range or fixes them.", "At a charge of 0 the defect can capture an electron from the conduction-band bottom, which frees 1.93 eV. The atoms then move, by 3.9 amu^½ Å in mass-weighted distance, and give 0.41 eV to phonons, so the emission peaks at 1.53 eV. Of that relaxation, 0.10 eV is the correction for the cell's size, mostly for the ions' polarisation beyond it. The motion and its forces are only those within the cell. By the forces that set off that motion, the phonons' mean energy is 23 meV, and so the Huang–Rhys factor is 18. That makes the band 0.23 eV wide at half its height in the cold, and 0.35 eV at 300 K. The two states' parabolas cross 1.4 eV up, which is the classical barrier to capture without light. Any error in HSE06's gap passes into these energies. Stiff modes rule the phonons' mean energy, so the Huang–Rhys factor is a lower bound. In our tests in GaN, this method's emission peaks were 0.15 to 0.9 eV too low.", "With the Fermi level less than 1.00 eV below the conduction-band bottom its energy is below zero, so it would form until it had pushed the Fermi level back."]}, "run_times": {"this_property": ["Our DFT code, r²SCAN single point (8 atoms, 75 k-points): 8 s on 4 vCPUs (Intel Xeon Platinum 8488C).", "Our DFT code, HSE06 single point with band energies (8 atoms, 75 k-points, bands at 3 k-points): 44 s on 16 vCPUs (Intel Xeon).", "Our DFT code, r²SCAN single point with band energies (8 atoms, 5×5×5 k-mesh, bands at 4 k-points): 10 s on 4 vCPUs (Intel Xeon).", "Our DFT code, r²SCAN DFPT Γ-point phonons, permittivity and Born charges with their ground state (8 atoms, 75 k-points, 7×7×7 k-mesh for the density and further k-points of its own for the field's response): 45 s on 16 vCPUs (AMD EPYC).", "pydefect, finite-size charge corrections, 13 runs: 1 to 2 s each on 4 vCPUs (AMD EPYC), summing to 25 s.", "Its runs, timed or not, include those on the perfect crystal, and any on an element, but not those behind its hull of competing phases."]}}